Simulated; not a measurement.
{"formula": "Ag2MnAuCl8", "space_group": "P-1", "property": "effective masses", "method": {"name": "r²SCAN+U without spin–orbit coupling or phonons, as the bare bands' conductivity masses, averaged over each edge's carriers at 300 K", "program": "The DFT code and BoltzTraP2 26.3.1", "known_error": "We have no test on magnets, whose masses depend strongly on the functional and the U."}, "notes": ["A carrier's mass is the harmonic mean over directions.", "The distance to the next band is the least at one k-point, among the states within 0.1 eV of the edge.", "A density-of-states mass is that of one band with both spins which would hold as many carriers.", "Spin–orbit coupling on its heavy atoms can change the masses markedly.", "The moments are held in their order, which a real crystal may have lost at 300 K. Another order, even of nearly the same energy, can halve or double a heavy mass.", "These masses can depend strongly on the U, and with the same U two codes differed by a quarter in one of our tests. Real carriers in such a crystal may hop as small polarons, which are left out.", "Coordinates of k are in the reciprocal axes of the conventional cell.", "The remaining notes are on the crystal's structure and ground state.", "In our tests on five chlorides and bromides, the gap in r²SCAN with a U was up to 1.5 eV too narrow.", "r²SCAN+U can choose the wrong magnetic order, or give one to a crystal that really has none."], "caution": "Some of these results are doubtful; see the notes after them.", "structure": {"cell": {"a": 5.926, "b": 6.044, "c": 8.146, "alpha": 84.17, "beta": 83.59, "gamma": 84.32}, "sites": [["Ag", "2i", 0.4756, 0.5329, 0.7546], ["Mn", "1a", 0, 0, 0], ["Au", "1b", 0, 0, 0.5], ["Cl", "2i", 0.1922, 0.1658, 0.2615], ["Cl", "2i", 0.2516, 0.1574, 0.7995], ["Cl", "2i", 0.2468, 0.6778, 0.0199], ["Cl", "2i", 0.2623, 0.6846, 0.4902]], "relaxed_in": "r²SCAN+U (U = 1.7 eV on Mn)", "starting_structure": "a calculated one from the Alexandria database"}, "values": {"electron_mass_mₑ": 0.71, "electron_masses_by_direction_mₑ": {"at 3° from [1−10]": 0.37, "at 6° from [11−1]": 0.73, "along [111]": 6.8}, "electron_density_of_states_mass_mₑ": 1.2, "effective_density_of_conduction_states_at_300_K_per_cm3": 3.1e+19, "conduction_bottom_at": "near k = (0.34, 0.32, −0.4)", "distance_to_the_next_conduction_band_of_its_spin_eV": 0.29, "distance_to_the_conduction_bottom_of_the_other_spin_eV": 0.32, "hole_mass_mₑ": 2.2, "hole_masses_by_direction_mₑ": {"at 5° from c": 1.1, "at 6° from [1−10]": 2.3, "at 10° from [110]": 12}, "hole_density_of_states_mass_mₑ": 3.1, "effective_density_of_valence_states_at_300_K_per_cm3": 1.4e+20, "valence_top_at": "near k = (0.25, 0.26, −0.02)", "distance_to_the_next_valence_band_of_its_spin_eV": 0.02, "distance_to_the_valence_top_of_the_other_spin_eV": 0.1}, "ground_state": {"method": "r²SCAN+U", "program": "dft", "energy_above_hull_meV_per_atom": 33, "magnetic_order": "ferromagnetic", "kind_of_order_is_decided_in_this_method": false}, "notes_on_the_results": {"notes": ["The gap of these bands, 0.24 eV, is well under HSE06's, 1.10, but HSE06 can overstate the gaps of such compounds, so either may be the nearer.", "The real crystal may be a metal, without these band edges.", "The remaining notes are on the crystal's structure and ground state.", "Started from a learned potential's guess instead, DFT relaxes the crystal into another form, with space group P-1 and 26.36 Å³ per atom, which is 6 meV per atom lower, and which the energy above the hull doesn't count.", "The magnetic order is undecided, since the lowest states are too close to rank with confidence.", "The gap depends on the order: in r²SCAN+U and on the same k-points, another state, with opposed spins and no net moment, has a gap that is 0.18 eV wider."]}, "run_times": {"this_property": ["r²SCAN+U single point with band energies, 6 runs (12 atoms, 144 k-points, spin-polarised): from 24 s (bands at 2 k-points) to 69 s (bands at 320 k-points) on 16 vCPUs (Intel Xeon), summing to 5.1 min.", "BoltzTraP2, band interpolation and Boltzmann transport (12 atoms, 10 bands, 633 irreducible k-points): 8 s on 4 vCPUs (Intel Xeon).", "Together these used 82 vCPU-minutes."]}}